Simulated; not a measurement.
{"formula": "K6PtF12", "space_group": "R-3", "property": "magnetic ground state among collinear orders", "method": {"name": "r²SCAN", "program": "dft", "known_error": "On oxides and halides that come out as metals without a U in our tests, it told rightly whether a magnet has a net moment or is an antiferromagnet in 25 of 44, and gave moments to 32 of 38 that have no magnetic order. Its competing phases and elements may have used any of our builds. Put on one zero, their energies agreed within 0.13 meV per atom in nine of ten, but about one magnetic run in fifty ended in another state."}, "notes": ["The moments are spins alone, and a site's is that within a sphere whose radius is about 0.4 of its atom's shortest bond.", "A label such as F2 counts that element's sites, in the structure's order.", "The values with spin–orbit coupling rest on a further run, with no atom moved and the spins started along c. All the others leave it out.", "Without a U, r²SCAN can turn an insulating oxide or halide with moments into a metal.", "r²SCAN can give a metal moments that are too large, or that the real one lacks, and can choose the wrong order."], "caution": "Some of these results are doubtful; see the notes after them.", "structure": {"cell": {"a": 10.953, "c": 10.395}, "sites": [["K", "18f", 0.0736, 0.2635, 0.6513], ["Pt", "3a", 0, 0, 0], ["F", "18f", 0.0452, 0.1663, 0.8973], ["F", "18f", 0.0722, 0.2535, 0.3979]], "relaxed_in": "r²SCAN", "starting_structure": "a calculated one from the Alexandria database"}, "values": {"magnetic_order": "ferromagnetic", "kind_of_order_is_decided_in_this_method": false, "net_moment_μB_per_formula_unit": 2.0, "magnetisation_T": 0.065, "site_moments_μB": {"F2": 0.34}, "spin_polarisation_at_fermi_level_percent": -100, "whole_band_gap_of_the_insulating_spin_eV": 3.45, "with_spin_orbit": {"sizes_of_spin_moments_μB": {"F": {"from": 0.0, "to": 0.33}}, "net_spin_moment_μB_per_formula_unit": 1.95}, "without_it_on_the_same_k_points": {"sizes_of_spin_moments_μB": {"F": {"from": 0.0, "to": 0.34}}, "net_spin_moment_μB_per_formula_unit": 2.0}, "list_of_orders": [{"order": "parallel spins", "energy_meV_per_magnetic_atom": 0}, {"order": "spins opposed in 1/3 of the F2–F2 pairs at 3.26 Å and 2/3 at 4.29 Å", "energy_meV_per_magnetic_atom": 2.5}, {"order": "spins opposed in 2/3 of the F2–F2 pairs at 3.26 Å and 2/3 at 4.29 Å", "energy_meV_per_magnetic_atom": 4.4}, {"order": "spins opposed in all of the F2–F2 pairs at 3.26 Å and none at 4.29 Å", "energy_meV_per_magnetic_atom": 5.2}]}, "ground_state": {"method": "r²SCAN", "program": "dft", "energy_above_hull_meV_per_atom": 64}, "notes_on_the_results": {"notes": ["By their coarse meshes of k-points, the list's energies can be several meV off.", "The polarisation is averaged over about 0.1 eV, and is negative since it favours the minority spin.", "The magnetic order is undecided, since the lowest states are too close to rank with confidence. One of them has opposed spins and no net moment, and the values are for another.", "This is the lowest state found from 11 collinear starts. The list's distances and energies, per magnetic atom, are from rougher runs with fewer k-points, on the structure relaxed from parallel spins. With the full k-points, and relaxed only where that promised a gain, the best other state lies 2.5 meV per magnetic atom higher. The list leaves out further states, from +36 up. The atoms that count as magnetic here are half of the F.", "The ground state's Fermi level lies less than 0.1 eV below a gap of about 3.1 eV, with 2 holes between them for every 19 atoms. It is a half-metal, with its gap in the majority spin.", "Spin–orbit coupling takes the ground state's density of states at the Fermi level from 0.67 to 0.98 per eV per atom. So large a change may come from a sharp peak, and is then unreliable."]}}